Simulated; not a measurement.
{"formula": "Sr2ScCrAsO3", "space_group": "P4/nmm", "property": "plasma frequency and Fermi velocity", "method": {"name": "r²SCAN", "program": "The DFT code and BoltzTraP2 26.3.1", "known_error": "In our tests on 28 metals, its plasma frequencies missed the measured ones by 13% in the median and were mostly too high, most of all in the magnets Fe and FeSn, at 1.7 and 2.6 times the measured."}, "notes": ["BoltzTraP2 interpolated the bands from 207 irreducible k-points. The sums over the Fermi surface are at 300 K, without spin–orbit coupling. The plasma frequency is Drude's, unscreened. All electrons are taken to have one mean free path λ, which isn't calculated. Correlations that make electrons heavier are left out.", "These are the figures of the magnetic order that is given, and can change much with that order.", "The remaining notes are on the crystal's structure and ground state.", "Without a U, r²SCAN can turn an insulating oxide or halide with moments into a metal.", "r²SCAN can give a metal moments that are too large, or that the real one lacks, and can choose the wrong order."], "caution": "Some of these results are doubtful; see the notes after them.", "values": {"plasma_frequency_eV": 1.71, "rms_fermi_velocity_1e5_m_per_s": 2.84, "resistivity_times_mean_free_path_1e-16_ohm_m2": 50.5, "lowest_plasma_frequency_eV": 0.09, "highest_plasma_frequency_eV": 2.09, "resistivity_times_mean_free_path_along_best_axis_1e-16_ohm_m2": 33.8, "resistivity_times_mean_free_path_along_worst_axis_1e-16_ohm_m2": null}, "structure": {"origin_choice": 2, "cell": {"a": 4.063, "c": 16.152}, "sites": [["Sr", "2c", 0.25, 0.25, 0.1967], ["Sr", "2c", 0.25, 0.25, 0.4162], ["Sc", "2c", 0.25, 0.25, 0.6873], ["Cr", "2a", 0.75, 0.25, 0], ["As", "2c", 0.25, 0.25, 0.9049], ["O", "2c", 0.25, 0.25, 0.565], ["O", "4f", 0.75, 0.25, 0.2927]], "relaxed_in": "r²SCAN", "starting_structure": "a calculated one from the Open Quantum Materials Database"}, "ground_state": {"method": "r²SCAN", "program": "dft", "energy_above_hull_meV_per_atom": 0, "magnetic_order": "antiferromagnetic"}, "notes_on_the_results": {"notes": ["The plasma frequency is 2.09 eV in the ab plane and 0.09 along c, with a root mean square of 1.71.", "The resistivity times λ is 33.8 × 10⁻¹⁶ Ω m² in the ab plane and 5200 along c, with a harmonic mean of 50.5. A product of over 999 isn't given as a value, since it is only rough, and the k-mesh's noise can make it far too low.", "A plasma frequency under 0.2 eV may be mostly the k-mesh's noise."]}, "run_times": {"this_property": ["r²SCAN single point with band energies, 5 runs (16 atoms, 324 k-points, spin-polarised): from 38 s (bands at 90 k-points) to 1.9 min (bands at 320 k-points) on 16 vCPUs (AMD EPYC), summing to 5.7 min.", "BoltzTraP2, band interpolation and Boltzmann transport, 3 runs (16 atoms, 6 bands): from 3 s (40 irreducible k-points) to 3 s (207 irreducible k-points) on 4 vCPUs (AMD EPYC), summing to 9 s.", "Together these used 92 vCPU-minutes."]}}